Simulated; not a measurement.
{"formula": "Hf5CuSb3", "space_group": "P6_3/mcm", "property": "Raman spectrum", "method": {"name": "harmonic modes at Γ, from force constants by perturbation theory in r²SCAN", "program": "The DFT code, with our own scripts for the modes and their symmetries", "known_error": "In our tests on 8 metals, half of 23 measured Raman lines were met within 2.1%, but three were 13 to 15% off."}, "notes": ["Only a few kinds of bond are examined in naming a mode's motion, so it may also stretch others.", "The lines' areas aren't calculated.", "The k-points can move a metal's low modes far: in our tests a denser mesh raised one by half in one metal, and made a large imaginary one real in another.", "The values leave out spin–orbit coupling."], "caution": "Some of these results are doubtful; see the notes after them.", "values": {"lines_allowed_by_symmetry": 10, "strongest_line_cm-1": null, "strongest_line_percent_of_area": null, "strongest_line_efficiency_1e-9_per_cm_per_sr": null, "total_efficiency_1e-9_per_cm_per_sr": null, "lines": [{"frequency_cm-1": 79, "symmetry": "E2g", "kinetic_energy_and_motion": "Hf 72%, Sb 28%"}, {"frequency_cm-1": 86, "symmetry": "E1g", "kinetic_energy_and_motion": "Hf 71%, Sb 29%"}, {"frequency_cm-1": 109, "symmetry": "A1g", "kinetic_energy_and_motion": "Hf 74%, Sb 26%"}, {"frequency_cm-1": 112, "symmetry": "E2g", "kinetic_energy_and_motion": "Hf 89%"}, {"frequency_cm-1": 119, "symmetry": "E1g", "kinetic_energy_and_motion": "Hf 96%"}, {"frequency_cm-1": 129, "symmetry": "E2g", "kinetic_energy_and_motion": "Hf 99%"}, {"frequency_cm-1": 165, "symmetry": "E1g", "kinetic_energy_and_motion": "Sb 67%, Hf 33%; stretches Hf–Sb"}, {"frequency_cm-1": 168, "symmetry": "E2g", "kinetic_energy_and_motion": "Sb 88%; stretches Hf–Sb"}, {"frequency_cm-1": 179, "symmetry": "A1g", "kinetic_energy_and_motion": "Sb 74%, Hf 26%; stretches Hf–Sb"}, {"frequency_cm-1": 183, "symmetry": "E2g", "kinetic_energy_and_motion": "Sb 72%, Hf 28%; stretches Hf–Sb"}], "optical_modes_by_where_symmetry_allows_them": {"Raman": "2A1g + 3E1g + 5E2g", "infrared": "3A2u + 5E1u", "neither Raman nor infrared": "3A2g + B1g + 4B1u + 2B2g + 2B2u + 4E2u"}}, "structure": {"cell": {"a": 8.529, "c": 5.729}, "sites": [["Hf", "4d", "1/3", "2/3", 0], ["Hf", "6g", 0.2627, 0, 0.25], ["Cu", "2b", 0, 0, 0], ["Sb", "6g", 0.6136, 0, 0.25]], "relaxed_in": "r²SCAN", "starting_structure": "a calculated one from the Materials Project"}, "ground_state": {"method": "r²SCAN", "program": "dft", "energy_above_hull_meV_per_atom": 0, "magnetic_order": "none"}, "notes_on_the_results": {"notes": ["In r²SCAN the crystal has no gap, so any laser would be in resonance.", "A separate calculation of its harmonic spectrum, by frozen waves, found no imaginary mode at its own wavevectors."]}, "run_times": {"this_property": ["r²SCAN DFPT Γ-point phonons with their ground state (18 atoms, 324 k-points): 96 min on 16 vCPUs (AMD EPYC)."]}}